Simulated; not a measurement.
{"formula": "Ga2GeO4F2", "space_group": "Pnma", "property": "refractive index and optical absorption", "method": {"name": "r²SCAN by independent particles, moved to HSE06's gap, without excitons, local fields, phonons or spin–orbit coupling", "program": "dft", "known_error": "In our tests on 54 crystals with direct gaps over 1.2 eV, it missed the refractive index measured below the gap by 3% on average, while Abbe numbers were about a quarter too high, and absorption near the edge was often only half the measured."}, "notes": ["The remaining notes are on the crystal's structure and ground state.", "The gap in r²SCAN is typically 20 to 30% too narrow, by our tests."], "structure": {"cell": {"a": 9.227, "b": 8.778, "c": 4.855}, "sites": [["Ga", "8d", 0.1292, 0.0833, 0.0976], ["Ge", "4c", 0.4383, 0.25, 0.898], ["O", "4c", 0.0289, 0.25, 0.2835], ["O", "4c", 0.2493, 0.25, 0.9553], ["O", "8d", 0.0084, 0.5866, 0.2131], ["F", "8d", 0.25, 0.5611, 0.9136]], "relaxed_in": "r²SCAN", "starting_structure": "a guess, made by putting other elements into another crystal's structure, and relaxing or resizing it with learned potentials"}, "values": {"refractive_index_at_long_wavelengths": 1.71, "electronic_permittivity": 2.93, "refractive_index_at_589_nm": 1.73, "refractive_index_at_589_nm_by_polarisation": {"along a": 1.73, "along b": 1.74, "along c": 1.72}, "birefringence_at_long_wavelengths": 0.027, "birefringence_at_589_nm": 0.027, "abbe_number": 58, "onset_of_direct_absorption_at_1_per_μm_eV": 5.63, "onset_above_band_gap_eV": 0.55, "onset_of_direct_absorption_at_10_per_μm_eV": 6.39, "direct_absorption_at_589_nm_per_μm": 0, "efficiency_of_an_ideal_solar_cell_0.5_μm_thick_by_direct_absorption_percent": 0.0}, "ground_state": {"method": "r²SCAN", "program": "dft", "energy_above_hull_meV_per_atom": 0, "magnetic_order": "none"}, "notes_on_the_results": {"notes": ["Every transition is moved up by 1.25 eV, which makes the least direct gap 5.08 eV, as in HSE06. That is also its band gap.", "The transition across r²SCAN's least direct gap, at Γ, is weak: its Kane energy 2|p|²/m is 0.47 eV, as a mean over polarisations (0.00 along a, 0.00 along b and 1.4 along c). The first transition at that point whose mean Kane energy is 1 eV or more lies 0.58 eV higher.", "Direct absorption that is under 1 per μm, but can still matter in a thick piece, begins at the least direct gap of 5.08 eV.", "Some polarisation reaches 1 per μm at 5.21 eV, and at 5.85 eV all of them do, a spread of 0.64 eV. By axis, it is first reached at 5.85 eV along a, 5.61 eV along b and 5.21 eV along c.", "The onsets share the error of HSE06's gap. In our tests on crystals other than halides to which it gave 4 to 6 eV, HSE06 missed 14 measured band gaps by 0.4 eV on average, nearly always too narrow, and 28 edges of absorption by as much, either way."]}, "run_times": {"this_property": ["HSE06 single point with band energies (36 atoms, 16 k-points, bands at 4 k-points): 33 s on 16 vCPUs (AMD EPYC).", "r²SCAN single point with independent-particle optics (36 atoms, 54 k-points, 248 bands, k·p interpolation between the k-points): 2.2 min on 4 vCPUs (AMD EPYC).", "r²SCAN single point with independent-particle optics (36 atoms, 54 k-points, 1 k-point for the optics, 57 empty bands): 46 s on 4 vCPUs (AMD EPYC).", "Together these used 21 vCPU-minutes."]}}